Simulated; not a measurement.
{"material": "amorphous Ge₂₈As₂₁Se₅₁", "nominal_atomic_percent": {"As": 21.0, "Ge": 28.0, "Se": 51.0}, "how_its_cells_were_made": "A learned potential (a NEP) cooled 6 melts of about 100 atoms (starting temperature 1200 K) at 0.7 K/ps, under 0.3 GPa, and another, PET-MAD, annealed them. VASP, in r²SCAN+rVV10 without spin, then relaxed each glass's atoms and volume at 0 K. The melts were cooled under a load, which was chosen to bring six trial glasses near their measured densities. So fast a quench leaves more disorder than a real glass has, and the composition may really crystallise or unmix.", "cell": "Number 1 of 6. One cell's values scatter about the glass's.", "atoms_in_the_cell": {"As": 20, "Ge": 27, "Se": 49}, "structure": {"method": "A learned potential's quench, last relaxed in r²SCAN+rVV10 by our DFT code.", "cubic_cell_side_angstrom": 13.998, "positions_angstrom": {"As": [[6.75, 5.09, 7.03], [5.21, 8.86, 2.18], [9.16, 3.71, 2.37], [5.15, 11.2, 5.27], [2.12, 8.48, 8.98], [11.36, 8.88, 11.9], [10.77, 4.25, 13.15], [12.71, 6.19, 4.83], [7.9, 5.23, 3.99], [8.11, 9.38, 3.99], [5.07, 6.21, 9.82], [8.61, 11.95, 12.53], [9.23, 7.28, 3.29], [6.27, 7.31, 11.71], [7.4, 9.13, 10.49], [6.62, 4.32, 9.37], [5.79, 8.83, 4.6], [9.06, 4.81, 6.11], [7.29, 10.19, 1.76], [8.88, 7.74, 9.09]], "Ge": [[2.54, 5.02, 8.48], [12.34, 9.17, 3.4], [3.03, 11.43, 0.43], [10.23, 12.74, 0.21], [6.64, 0.32, 6.57], [13.52, 13.5, 6.73], [0.6, 2.18, 7.68], [2.78, 6.82, 12.22], [4.74, 13.04, 11.6], [0.16, 9.98, 8.44], [12.59, 10.29, 5.66], [0.28, 4.9, 13.84], [12.05, 13.05, 3.17], [8.97, 9.52, 12.37], [13.5, 10.61, 0.41], [4.4, 12.33, 8.57], [13.56, 2.12, 4.23], [13.5, 4.2, 2.04], [3.99, 0.74, 0.73], [8.66, 5.49, 10.12], [0.33, 2.69, 10.81], [11.85, 11.22, 11.25], [3.89, 1.83, 8.32], [7.78, 1.07, 13.48], [10.51, 2.84, 11.15], [9.58, 2.42, 5.71], [5.76, 2.02, 2.82]], "Se": [[5.08, 10.32, 7.56], [10.65, 7.61, 5.23], [1.98, 13.51, 0.79], [12.53, 12.53, 13.25], [8.35, 1.9, 11.2], [3.43, 10.45, 2.53], [12.6, 5.55, 12.28], [4.47, 1.25, 12.44], [11.91, 8.87, 0.28], [3.05, 11.84, 10.46], [1.36, 3.0, 12.93], [9.91, 12.39, 10.58], [10.53, 4.33, 9.28], [0.81, 0.19, 4.7], [7.09, 3.24, 1.11], [7.18, 7.46, 7.4], [11.41, 12.44, 5.55], [0.28, 7.77, 3.95], [8.93, 5.64, 12.54], [2.64, 3.28, 6.62], [5.72, 13.77, 2.04], [10.16, 1.07, 0.26], [7.23, 12.37, 5.13], [0.83, 11.14, 6.41], [12.04, 2.48, 6.05], [5.93, 2.33, 5.13], [0.08, 4.32, 9.1], [1.44, 10.18, 13.11], [4.31, 8.6, 12.26], [3.64, 2.74, 1.93], [8.15, 8.44, 0.34], [3.98, 4.9, 11.57], [13.94, 11.22, 2.64], [1.82, 6.59, 0.37], [5.23, 11.64, 13.49], [11.67, 5.51, 2.75], [9.28, 1.6, 3.52], [13.66, 11.84, 9.89], [3.34, 13.76, 7.02], [0.93, 7.41, 10.8], [12.34, 1.34, 10.81], [12.09, 9.07, 7.72], [10.09, 11.75, 2.32], [8.97, 0.87, 7.31], [6.19, 13.45, 9.73], [1.75, 1.09, 9.76], [12.86, 1.93, 1.98], [1.71, 6.96, 7.16], [0.93, 4.11, 3.95]]}}, "density": {"method": "The volume that VASP's r²SCAN+rVV10 gave after the learned potential's quench.", "known_error": "It was about 4% under the measured density in 32 chalcogenide glasses and films.", "g_per_cm3": 4.44}, "thermal_conductivity": {"method": "Calculated by the harmonic theory of Allen and Feldman, in r²SCAN+rVV10 without spin, by our plane-wave PAW DFT code. That relaxed the cell's atoms again at its volume, to 0.003 eV/Å, and found its force constants by perturbation theory, at 300 eV and Γ. They were interpolated to 4×4×4 wavevectors, with the long-ranged forces of the Born charges. A mode's diffusivity sums its couplings to the others by the heat flux, and we gave that sum's delta function a Gaussian's standard deviation of 0.44 meV, which is four spacings of the lower half of the modes. The modes have Bose–Einstein statistics, and the structure is frozen at every temperature. Anharmonicity, the long free paths of sound waves, any electrons' heat and a film's interfaces are left out.", "known_error": "It usually reads low, and it failed its check on changes. For about 35 chalcogenide glasses and films at room temperature, it gave a median of about 0.75 of the measured value, and 0.6 to 1.15 for eight in ten. Most bulk selenides read about 0.7, as did Ge₂Sb₂Te₅, the best-measured film, while one laboratory's films and two Te-rich glasses mostly read high. It followed the changes among bulk Ge–Ga–Se glasses, but among like tellurides it did worse than assuming none. Other temperatures are unchecked, and many such glasses soften or crystallise below 600 K.", "at_300_k_w_per_m_k": 0.16, "along_x_y_and_z_at_300_k_w_per_m_k": [0.16, 0.149, 0.17], "by_temperature_w_per_m_k": {"100 K": 0.143, "150 K": 0.152, "200 K": 0.156, "250 K": 0.158, "300 K": 0.16, "400 K": 0.161, "500 K": 0.162, "600 K": 0.162}}, "dielectric_response": {"method": "Perturbation theory in r²SCAN+rVV10 by our DFT code, on one shifted k-point, with the ions' part from the harmonic modes at Γ. One soft mode can dominate that part in a cell.", "known_error": "These weren't checked against measurements, and defect levels in a quenched cell's gap can inflate them. In 99 chalcogenide cells the electronic constant was a median 6% above that of a method in VASP, and the static one 9%.", "electronic_dielectric_constant": 8.4, "static_dielectric_constant": 12.6, "mean_born_charges_e": {"As": 0.48, "Ge": 2.28, "Se": -1.45}}, "run_times": ["r²SCAN+rVV10 relaxation, perturbation theory with a field and Allen–Feldman sums in our DFT code (96 atoms): 1,215 s on 16 vCPUs (AMD EPYC)."]}